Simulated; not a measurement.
{"formula": "Mg2SbN3", "space_group": "Cmc2_1", "property": "point defect", "of": {"defect": "Sb vacancy"}, "method": {"name": "r²SCAN supercell at one k-point, searched from several starting structures in PBEsol, corrected for its size, and set against HSE06's band edges", "program": "VASP 6.6.1, with our DFT code for the band edges and the permittivity, and pydefect 0.10.1 for the correction", "known_error": "This sort of defect wasn't checked systematically, but donors' levels deeper than 0.1 eV were 0.4 eV from measured ones on average, and anion vacancies' 0.6 eV; formation energies were 0.5 eV off for Schottky and Frenkel pairs, nearly all in halides, and a like calculation of neutral oxygen vacancies was 0.8 eV off."}, "notes": ["Charges from +3 to −5 were calculated, in a supercell of 72 atoms whose images lie 10.3 Å apart. There, at one mean-value k-point, away from Γ, VASP relaxed 68 defect structures with PBEsol, and then, with r²SCAN, the best at each charge that the defect held. A relaxation stops, often at its first step in the second functional, once it is predicted to gain under 4 meV more in the first or 8 meV in the second, and that gain is counted. One that runs out of steps may have up to 50 meV left. The size correction (after Kumagai and Oba) uses a static permittivity of 8.1 to 10.4 by axis.", "At a charge of −3 or above, the vacancy's holes can bond the anions around it in many ways. So further starting structures brought those anions together, or moved one towards the empty site. The most promising new structures, if any, were also relaxed in r²SCAN, and count where it finds them clearly lower. A still lower one isn't ruled out.", "The remaining notes are on the crystal's structure and ground state.", "The gap in r²SCAN is typically 20 to 30% too narrow, by our tests."], "caution": "Some of these results are doubtful; see the notes after them.", "structure": {"cell": {"a": 10.257, "b": 5.897, "c": 5.357}, "sites": [["Mg", "8b", 0.1703, 0.1622, 0], ["Sb", "4a", 0, 0.3244, 0.4942], ["N", "4a", 0, 0.347, 0.8752], ["N", "8b", 0.1606, 0.1745, 0.3893]], "relaxed_in": "r²SCAN", "starting_structure": "a calculated one from the Materials Project"}, "values": {"host_band_gap_eV": 2.7, "stable_charges": [3, 2, 1, -1], "transition_levels": [{"charges": "+3/+2", "above_valence_band_eV": 0.35, "below_conduction_band_eV": 2.35}, {"charges": "+2/+1", "above_valence_band_eV": 0.84, "below_conduction_band_eV": 1.87}, {"charges": "+1/-1", "above_valence_band_eV": 2.25, "below_conduction_band_eV": 0.45}], "formation_energy_with_fermi_level_at_valence_band_top_eV": {"+3": 0.47, "+2": 0.83, "+1": 1.66, "0": 4.17, "-1": 6.17}, "formation_energy_with_fermi_level_in_mid_gap_eV": 3.01, "growth_for_these_energies": {"chemical_potentials_from_elements_at_0_K_eV": {"Sb": 0.0}, "in_equilibrium_with": ["elemental Sb", "solid Mg₃N₂ from the Materials Project"]}, "unpaired_electrons": {"+3": 0, "+2": 1, "+1": 0, "-1": 0}, "capture_of_a_carrier": {"charge_before": 2, "captures": "electron", "zero_phonon_line_eV": 1.87, "relaxation_energy_eV": 0.62, "mean_phonon_energy_meV": 52, "huang_rhys_factor": 12.0, "classical_barrier_to_nonradiative_capture_eV": 0.62, "emission_peak_if_radiative_eV": 1.24, "emission_width_at_300_K_eV": 0.48}}, "ground_state": {"method": "r²SCAN", "program": "our DFT code", "energy_above_hull_meV_per_atom": 0, "magnetic_order": "none"}, "notes_on_the_results": {"notes": ["Aligned by the mean electrostatic potential, HSE06's valence-band top lies 0.56 eV below r²SCAN's, and its conduction-band bottom 0.16 eV above r²SCAN's, whose gap is 1.99 eV with the supercell's settings. These values leave out spin–orbit coupling, which hardly changes the ground state's gap. Unless it is said below, a deep level stays put while those edges move, so its depth changes by that edge's shift.", "The level (+1/−1) takes more than one electron at once (negative U), and there the charge 0 lies 0.26 eV higher.", "At a charge of −1, one N atom nearby moves 2.9 Å, into the empty site, and then has 2 N at 1.33 to 1.38 Å, while one other N atom moves 1.8 Å, and 4 atoms have between them formed 3 N–N bonds of 1.33 to 1.38 Å. At a charge of +1, one N atom nearby moves 2.8 Å, into the empty site, and then has 2 N at 1.19 Å. At a charge of +2, with one unpaired electron and 71% of the atoms' spin on two N and one Sb, one N atom nearby moves 2.7 Å, into the empty site, and then has 2 N at 1.19 Å. At a charge of +3, one N atom nearby moves 2.7 Å, into the empty site, and then has 2 N at 1.19 Å.", "By these energies the crystal can't form from N₂ at 1000 K and 1 bar (−1.03 eV for N), so the growth that needs the least of that gas is taken, whether or not it is the best.", "At a charge of +2 the defect can capture an electron from the conduction-band bottom, which frees 1.87 eV. The atoms then move, by 2.6 amu^½ Å in mass-weighted distance, and give 0.62 eV to phonons, so the emission peaks at 1.24 eV. Of that relaxation, 0.15 eV is the correction for the cell's size, mostly for the ions' polarisation beyond it. The motion and its forces are only those within the cell. By the forces that set off that motion, the phonons' mean energy is 52 meV, and so the Huang–Rhys factor is 12. That makes the band 0.42 eV wide at half its height in the cold, and 0.48 eV at 300 K. The two states' parabolas cross 0.62 eV up, which is the classical barrier to capture without light. Any error in HSE06's gap passes into these energies. Stiff modes rule the phonons' mean energy, so the Huang–Rhys factor is a lower bound. In our tests in GaN, this method's emission peaks were 0.15 to 0.9 eV too low.", "With the Fermi level at the valence-band top, the formation energy is 11.72 eV at a charge of −2, 15.15 eV at −3, 18.97 eV at −4 and 23.86 eV at −5. By these runs those charges are never stable, and in a larger cell the defect may not keep them.", "The level (+3/+2) lies inside r²SCAN's own valence band, and would leave the gap if it moved with that edge to HSE06's. Only the nearest neighbours are listed, so longer bonds may be left out. HSE06 often makes so wide a gap too narrow, by a few tenths of an eV or, in the widest, by over 2 eV, so levels may lie further from one edge or both than is given, and one just inside the true gap may be missed. The edges' error also passes into the formation energies of charged states, and of those with a shallow or localised carrier.", "The remaining notes are on the crystal's structure and ground state.", "An estimate puts this formula's other structure higher. It rests on a stored DFT result in our DFT code's r²SCAN+rVV10, shifted by a fit to the scale of our DFT code's r²SCAN. Only the shift depends on a structure that a learned potential relaxed."]}, "run_times": {"this_property": ["Our DFT code, r²SCAN single point (12 atoms, 72 k-points): 8 s on 4 vCPUs (AMD EPYC).", "Our DFT code, HSE06 single point with band energies (12 atoms, 64 k-points, bands at 2 k-points): 38 s on 16 vCPUs (AMD EPYC).", "Our DFT code, r²SCAN single point with band energies (12 atoms, 150 k-points, bands at 4 k-points): 11 s on 4 vCPUs (AMD EPYC).", "Our DFT code, r²SCAN DFPT Γ-point phonons, permittivity and Born charges with their ground state (12 atoms, 96 k-points, further k-points of its own for the field's response): 3.0 min on 4 vCPUs (Intel Xeon Platinum 8488C).", "pydefect, finite-size charge corrections, 80 runs: 2 to 4 s each on 4 vCPUs, summing to 3.2 min.", "Its runs, timed or not, include those on the perfect crystal, and any on an element, but not those behind its hull of competing phases."]}}